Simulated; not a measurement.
{"film": "amorphous In–Ga–Zn oxide (In:Ga:Zn = 2:1:3)", "defect": "one added H", "method": "Plane-wave PAW DFT in VASP 6.6.1, with the potentials In_d, Ga_d_GW, Zn, O and H, at 450 eV, in a periodic amorphous cell of about 72 metal atoms, made self-consistent at the one k-point (¼, ¼, ¼). Each run begins with a rough one in PBEsol, which in a charged cell gives a BRMIX warning, as it starts from neutral atoms. Every run is a single point at a structure that r²SCAN relaxed in our DFT code, in a cell that a learned potential had quenched. A defect's structure is a minimum from a search about one site. It needn't be the lowest there, nor its charge the stable one. The cell has one defect for about 100 O, and a uniform background cancels any charge. Its O are matched to the perfect film's by the least movement, which also names any vacant site, and a distance from the defect is from the nearest of that site and its H. r²SCAN and LAK are meta-GGAs, and HSE06 is a screened hybrid. A shift is a core electron's binding energy, as XPS sees it, less its element's mean in the perfect cell. An initial-state shift has no hole, and is that of the depth of r²SCAN's 1s level, for the metals too. A shift with the hole comes from the cost in total energy of taking an electron from one atom's O 1s, In 3d, Ga 2p or Zn 2p shell and out of the cell, while the valence electrons relax, without spin, and the atoms and the other core electrons are held. That cost less the 1s level's depth is set against its mean over eight O, or two atoms of that metal, drawn at random from the perfect cell, and the difference is added to the initial-state shift. A defect's cell is aligned with the perfect one on the levels of the half of the atoms that lie furthest from the defect. The atoms described are any hydroxyl's O, the nearest metal to any H on metal and, where electrons are trapped, the nearby metal or pair of metals whose spheres gain most s electrons in r²SCAN. Beside an H, those must also match the metals that hold the electrons in our DFT code. If that leaves no O or no metal, the most changed one is added, which is that within 4 Å whose 1s level the defect moves most, up or down. In, Ga and Zn count as bonded to O within 2.65, 2.35 and 2.5 Å, and to H within 2.45, 2.2 and 2.25, and H to O within 1.3.", "film's_making": "The film is modelled by 7 cubic, periodic and stoichiometric cells of 162 atoms, with no surface and no hydrogen of their own. A learned potential cooled each from a melt, at 10 K/ps from 1,900 to 700 K, at no pressure. 3 more of this film's cells were dropped for beginning to crystallise. r²SCAN relaxed the cells to zero pressure, though a cube keeps a shear stress of about 1 GPa, and aged them: it put a vacancy (neutral, and +2) or a proton at each O, or a hydride beside each metal atom, relaxed, undid that and relaxed again, and kept any form that was over 0.04 eV lower with no O–O or metal–metal bond. A wider search can still find lower ones. A sputtered or ALD film isn't made so, and its structure may differ.", "known_errors": "An initial-state shift can have the wrong sign beside a defect: in our first 450 or so defects, r²SCAN's hole added 0.4 to 1.0 eV at a hydroxyl, and took 0.3 to 1.0 eV from a metal with trapped electrons, 0.2 ± 0.1 from a hydride's metal and 0.1 ± 0.2 from an O beside a vacancy. Beside a charged defect that was alone, with no free carriers, the shifts would be roughly 0.2 eV higher for each positive charge and lower for each negative one, which can be 100% of them, and that isn't added. The few drawn atoms leave the zero of the shifts with a hole unsure by about 0.04 eV, or 8% of a shift of 0.5 eV. In five defects' cells, a cutoff of 600 eV or four k-points moved r²SCAN's shifts by at most 0.01 eV, or 2% of their mean size. Between gases, such shifts were within about 5% of those of PySCF with all electrons, though each metal had only two or three gases. No larger cell was tried, and no second code has repeated a film.", "lab_check": "Against hydroxyls' measured O 1s shifts in eight crystalline hydroxides and oxyhydroxides, r²SCAN's were 14% (0.16 eV) off on average, mostly too small, which passes our bar of 25%. LAK's and HSE06's were 12% off. In amorphous InGaZnO₄, ZnGa₂O₄ and ZnAl₂O₄, seven separations of O 1s from a metal's line, less the same in that metal's own oxide, were 92% (0.23 eV) off in r²SCAN, which misses that bar, though the sources themselves scatter by 0.1 to 0.3 eV. The shifts of metal–metal bonds in GaSe and InSe had the right sign and were 33% too small, but are too few for a test. No shift at a vacancy or a hydride was checked.", "series": "XPS shifts: added H atoms in amorphous In–Ga–Zn oxide (In:Ga:Zn = 2:1:3)", "cell": {"name": "cell 6, site 119", "atoms_with_no_defect": "In24 Ga12 Zn36 O90", "side_Å": 12.56, "film's_density_g/cm³": 6.06}, "charge": "−1", "hydrogen_is": "H on metal", "atoms_within_4_Å_of_the_defect_or_described_below,_by_their_numbers_in_this_cell,_xyz_in_Å": "H 162: 0.00 0.00 0.00; Zn 63: -1.56 0.00 0.58; Zn 58: 0.49 1.29 -0.97; O 142: 1.63 -0.16 -1.94; Zn 40: 1.73 -1.83 -0.48; Zn 61: 0.46 -1.01 2.42; O 150: 1.68 2.18 0.45; O 92: 0.73 -2.46 1.13; O 120: -1.50 1.81 -1.58; O 140: -2.39 -1.65 -0.17; O 128: -1.44 -0.70 2.46; O 119: 0.07 -2.51 -1.54; O 117: -1.75 1.83 1.51; O 110: 0.98 0.84 2.71; Zn 71: 0.15 2.54 1.67; O 161: 2.97 -0.89 0.86; In 11: 0.09 -0.98 -3.23; In 20: -1.03 -3.27 0.39; In 16: 2.85 1.00 1.73; O 129: 0.69 3.14 -1.83; Zn 65: -1.56 0.99 3.34", "about_this_form": ["This form came from a search for H on metal, which usually isn't the lowest at this charge: in r²SCAN a hydroxyl beside a metal–metal bond is often lower.", "The film doesn't go back once this defect is undone, so its changes include a lasting rearrangement."], "atoms": [{"line": "O 1s of atom 129", "is": "the most changed O within 4 Å", "neighbours_(and_how_many_O_each_metal_has)": "Zn at 1.96 Å (4 O), Ga at 1.99 Å (5 O), Zn at 2.03 Å (4 O), Zn at 2.06 Å (4 O)", "from_the_defect_Å": 3.7, "in_the_perfect_film": "Ga at 1.86 Å (4 O), Zn at 2.02 Å (4 O), Zn at 2.06 Å (4 O), Zn at 2.16 Å (4 O)", "moved_from_there_Å": 0.33, "initial-state_shift_in_r²SCAN_eV": -0.08, "of_which_the_change_from_the_perfect_film_eV": -0.71, "shift_with_the_hole_eV": {"r²SCAN": -0.07, "LAK": -0.09, "HSE06": -0.11}}, {"line": "Zn 2p of atom 63", "is": "the nearest metal to an H on metal", "neighbours": "O at 1.99, 2.01 and 2.07 Å; H at 1.66 Å; nearest metal Zn at 2.88 Å", "from_the_defect_Å": 1.66, "in_the_perfect_film": "O at 1.99, 1.99, 2.01 and 2.10 Å; nearest metal Zn at 2.86 Å", "moved_from_there_Å": 0.39, "initial-state_shift_in_r²SCAN_eV": 0.51, "of_which_the_change_from_the_perfect_film_eV": 0.65, "shift_with_the_hole_eV": {"r²SCAN": 0.16, "LAK": 0.13, "HSE06": 0.15}}], "other_atoms_within_4_Å": {"columns": "the atom (and its neighbours), its distance from the defect in Å, its initial-state shift in r²SCAN, and the change in that from the perfect film, in eV", "rows": ["Zn 58 (4 O and 1 H, was 4 O) 1.69 0.47 0.04", "O 142 (InGaZn2) 2.54 0.66 -0.06", "Zn 40 (5 O) 2.56 -0.26 -0.05", "Zn 61 (4 O) 2.66 -0.38 0.09", "O 150 (InZn3) 2.79 -0.20 -0.56", "O 92 (In2Zn2, was InZn3) 2.80 -0.81 -0.05", "O 120 (GaZn2, was InZn3) 2.83 -0.33 -0.55", "O 140 (InZn3) 2.91 -0.16 0.36", "O 128 (Zn4) 2.93 -0.42 0.03", "O 119 (In3Zn) 2.94 -0.18 0.15", "O 117 (InZn3, was InZn2) 2.95 -0.11 0.29", "O 110 (In2Zn2) 3.00 -0.33 -0.03", "Zn 71 (5 O) 3.04 0.04 -0.08", "O 161 (InZn3) 3.22 0.23 -0.31", "In 11 (5 O, was 6 O) 3.37 0.45 0.16", "In 20 (6 O) 3.45 -0.22 0.20", "In 16 (6 O, was 5 O) 3.48 -0.14 -0.45", "Zn 65 (4 O) 3.82 -0.12 0.07"]}, "initial-state_shifts_in_r²SCAN_of_the_cell's_90_O": {"mean_change_from_the_perfect_film_of_the_11_within_4_Å_eV": -0.13, "greatest_eV": {"here": 0.77, "at_the_same_sites_in_the_perfect_film": 0.96}, "number_over_+0.8_eV": {"here": 0, "at_the_same_sites_in_the_perfect_film": 1}}, "rough_addition_to_the_shifts_beside_the_defect_if_it_were_alone,_with_no_background_or_free_carriers,_as_a_point_charge_in_the_film's_calculated_static_permittivity_eV": -0.18, "mean_seconds_for_one_hole_on_16_vCPUs,_with_the_last_two_starting_from_r²SCAN's_orbitals": {"the start in PBEsol": 230, "r²SCAN": 400, "LAK": 523, "HSE06": 2576}, "run_times": ["r²SCAN ground state, with core levels and field gradients, in VASP, 2 runs (162 to 163 atoms): 612 to 804 s each on 16 vCPUs (AMD EPYC, Intel Xeon).", "single points with a core hole in r²SCAN, then LAK, then HSE06, in VASP, 2 runs (163 atoms): 3,648 to 3,811 s each on 16 vCPUs (AMD EPYC).", "LAK ground state, with core levels and field gradients, in VASP (163 atoms): 910 s on 16 vCPUs (AMD EPYC).", "HSE06 ground state, with core levels and field gradients, in VASP (163 atoms): 2,943 s on 16 vCPUs (AMD EPYC)."]}